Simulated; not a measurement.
{"formula": "GaAl2As3", "space_group": "Cc", "property": "point defect", "of": {"defect": "interstitial As"}, "method": {"name": "HSE06 supercell at one k-point, with the atoms held where r²SCAN left them after a search in PBEsol, and corrected for its size", "program": "VASP 6.6.1, with our DFT code for the band gap and the permittivities, and pydefect 0.10.1 for the correction", "known_error": "This sort of defect wasn't checked systematically, but donors' levels deeper than 0.1 eV were 0.3 eV from measured ones on average, and anion vacancies' 0.5 eV; it binds localised holes less deeply than our study in r²SCAN, by up to 2 eV in the widest gaps."}, "notes": ["VASP then ran HSE06 on six of the defect's structures and on the perfect cell, with the atoms held. Those are the states that were stable in r²SCAN or might become so, and the hybrid hasn't tested any other charge. The valence-band top is the perfect cell's highest level, moved by r²SCAN's step from its k-point to the true top, and the gap of 2.1 eV is HSE06's by our DFT code.", "Each charge's spin was chosen at a k-point that splits degenerate levels, and in PBEsol unless another came close there, so a higher one may be the true one. Only its likeliest places were calculated, so a lower one may have been missed. Only the nearest neighbours are listed, so longer bonds may be left out.", "The remaining notes are on the crystal's structure and ground state.", "The gap in r²SCAN is typically 20 to 30% too narrow, by our tests."], "caution": "Some of these results are doubtful; see the notes after them.", "structure": {"cell": {"a": 6.948, "b": 12.043, "c": 6.948, "beta": 109.41}, "sites": [["Ga", "4a", 0, 0.0831, 0], ["Al", "4a", 0.0001, 0.2499, 0.4999], ["Al", "4a", 0.4993, 0.0834, 0.4999], ["As", "4a", 0.3745, 0.4166, 0.1248], ["As", "4a", 0.3749, 0.2501, 0.6251], ["As", "4a", 0.3752, 0.0834, 0.125]], "relaxed_in": "r²SCAN", "starting_structure": "a calculated one from the Alexandria database"}, "values": {"host_band_gap_eV": 2.08, "stable_charges": [3, 1, 0, -1], "further_charges_may_be_stable": true, "transition_levels": [{"charges": "+3/+1", "above_valence_band_eV": 0.09, "below_conduction_band_eV": 1.99}, {"charges": "+1/0", "above_valence_band_eV": 0.83, "below_conduction_band_eV": 1.25}, {"charges": "0/-1", "above_valence_band_eV": 1.04, "below_conduction_band_eV": 1.04}]}, "ground_state": {"method": "r²SCAN", "program": "our DFT code", "energy_above_hull_meV_per_atom": 3, "magnetic_order": "none"}, "notes_on_the_results": {"notes": ["Charges from +3 to −3 were calculated, in a supercell of 48 atoms whose images lie 10.6 Å apart. There, at one mean-value k-point, away from Γ, VASP relaxed 25 defect structures with PBEsol, and then, with r²SCAN, the best at each charge that the defect held. A relaxation stops, often at its first step in the second functional, once it is predicted to gain under 4 meV more in the first or 8 meV in the second, and that gain is counted. One that runs out of steps may have up to 50 meV left. The size correction (after Kumagai and Oba) uses a static permittivity of 11.2.", "As the Fermi level rises through the gap, the defect's charge goes from +3 to +1, then 0, then −1. (+3/+1) lies 0.09 eV above the valence-band top and 1.99 eV below the conduction-band bottom. It takes more than one electron at once (negative U), and there the charge +2 lies 0.16 eV higher. (+1/0) lies 0.83 eV above the valence-band top and 1.25 eV below the conduction-band bottom. (0/−1) lies 1.04 eV above the valence-band top and 1.04 eV below the conduction-band bottom.", "Counting from the valence-band top, the study from r²SCAN's energies, in the same gap, has (+3/+1) at 0.10 eV; (+1/0) unsettled at 0.68 eV; (0/−1) at 1.09 eV. That study's energy at a charge of 0 isn't plain r²SCAN's, whose self-interaction tends to spread a carrier. The trapped hole's energy is taken from its orbital, as calculated in the same structure without that carrier.", "At a charge of −1, it has 1 Ga at 2.35 Å, 2 Al at 2.47 Å and 1 As at 2.46 Å, and one As atom has moved 1.3 Å away from it. At a charge of 0, with one unpaired electron and 62% of the atoms' spin on two As, it has 1 Ga at 2.38 Å, 1 As at 2.38 Å and 2 Al at 2.54 Å, and one As atom has moved 1.3 Å away from it. At a charge of +1, it has 1 Al at 2.31 Å and 2 As at 2.38 to 2.58 Å, and one Al atom has moved 0.9 Å away from it. At a charge of +3, it has 3 Al at 2.66 to 2.72 Å, 1 Ga at 2.67 Å and 6 As at 2.71 to 3.01 Å.", "With self-interaction taken out, the study in r²SCAN traps a hole 1.09 eV from the valence-band top, at a charge of 0. Methods can differ by half an eV or more on such a carrier, even on one structure.", "That near the valence-band top, and at so high a charge, (+3/+1) may not lie in the gap at all, given the error of the correction for the cell's size. The search stops at a charge of +3, though the defect has more electrons to lose. So a level may be missing where the Fermi level is low.", "The charge 0 is stable by only 0.11 eV, which is within this method's error, so it may not be stable at all."]}, "run_times": {"this_property": ["Our DFT code, r²SCAN single point (12 atoms, 36 k-points): 12 s on 4 vCPUs (AMD EPYC).", "Our DFT code, HSE06 single point with band energies (12 atoms, 36 k-points, bands at 1 k-point): 69 s on 16 vCPUs (AMD EPYC).", "Our DFT code, r²SCAN single point with band energies (12 atoms, 80 k-points, bands at 4 k-points): 15 s on 4 vCPUs (AMD EPYC).", "Our DFT code, r²SCAN DFPT Γ-point phonons, permittivity and Born charges with their ground state (12 atoms, 4×4×4 k-mesh, 6×6×6 k-mesh for the density and further k-points of its own for the field's response): 83 s on 16 vCPUs (AMD EPYC).", "pydefect, finite-size charge corrections, 39 runs: 2 to 3 s each on 4 vCPUs, summing to 86 s.", "Its runs, timed or not, include those on the perfect crystal, and the semilocal search for the defect's structures."]}}